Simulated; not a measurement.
{"formula": "Bi2FePd3O8", "space_group": "P-1", "property": "Bader charges", "method": {"name": "r²SCAN+U (U = 2.5 eV on Fe), with Bader's analysis of the density", "program": "our DFT code", "known_error": "In our tests on over 100 crystals, our DFT code's and VASP's mean charges of an element differed by 0.01 e in the median, and by about 0.3 e at most, in perchlorates, where our DFT code's match a calculation with all the electrons."}, "notes": ["Sites are numbered by element in the order of the structure's list, and are given only where an element's atoms differ by 0.05 e or more.", "A Bader charge is not an oxidation state: in a salt it's usually smaller, and in an alloy it also counts how the atoms share the space.", "Our own script averages the atoms' charges, and gives any maximum of the density on a bond between two like atoms of a non-metal or metalloid to those atoms.", "Electrons between the atoms, as in an electride, count as an atom's unless the density has a maximum there.", "The values leave out spin–orbit coupling.", "The remaining notes are on the crystal's structure and ground state.", "r²SCAN+U can choose the wrong magnetic order, or give one to a crystal that really has none."], "caution": "The crystal's structure or ground state is in some doubt; see the notes after the results.", "structure": {"cell": {"a": 5.561, "b": 6.051, "c": 6.466, "alpha": 114.38, "beta": 96.94, "gamma": 110.21}, "sites": [["Bi", "2i", 0.3568, 0.745, 0.6522], ["Fe", "1a", 0, 0, 0], ["Pd", "1b", 0, 0, 0.5], ["Pd", "1c", 0, 0.5, 0], ["Pd", "1e", 0.5, 0.5, 0], ["O", "2i", 0.0214, 0.3681, 0.2427], ["O", "2i", 0.1434, 0.8939, 0.2278], ["O", "2i", 0.3383, 0.3578, 0.6477], ["O", "2i", 0.3764, 0.1495, 0.9935]], "relaxed_in": "r²SCAN+U (U = 2.5 eV on Fe)", "starting_structure": "a guess, made by putting other elements into another crystal's structure, and relaxing or resizing it with learned potentials"}, "values": {"mean_charges_e": {"Bi": 1.94, "Fe": 1.9, "Pd": 0.97, "O": -1.09}, "charges_of_unlike_sites_e": {"Pd1": 0.9, "Pd2": 0.99, "Pd3": 1.01, "O1": -1.15, "O2": -1.04, "O3": -1.03, "O4": -1.14}, "mean_basin_volumes_Å3": {"Bi": 17.9, "Fe": 7.5, "Pd": 14.1, "O": 11.4}}, "ground_state": {"method": "r²SCAN+U", "program": "our DFT code", "energy_above_hull_meV_per_atom": 0, "magnetic_order": "ferromagnetic", "kind_of_order_is_decided_in_this_method": false}, "notes_on_the_results": {"notes": ["The remaining notes are on the crystal's structure and ground state.", "The magnetic order is undecided, since the lowest states are too close to rank with confidence.", "The ground state's Fermi level lies about 0.7 eV below a gap of about 0.4 eV, with 1 hole between them for every 14 atoms.", "The crystal comes out as a metal with its U, which suits insulators: a U favours moments, and an order of charges or orbitals that would open a gap can be missed."]}, "run_times": {"this_property": ["Our DFT code, r²SCAN+U single point with Bader charges (14 atoms, 576 k-points, spin-polarised): 2.2 min on 16 vCPUs (AMD EPYC)."]}}